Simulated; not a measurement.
{"formula": "Sr2MgPd4In3", "space_group": "P-4m2", "property": "optical response and colour of a metal", "method": {"name": "r²SCAN", "program": "dft", "known_error": "In our tests on 21 metals, its reflectance near 633 nm missed the measured one by 4 percentage points in the median, but by 19 to 28 in copper, TiN and AuAl₂, and in an earlier test by 38 in VN."}, "notes": ["The spectrum is that of independent particles, without local fields or spin–orbit coupling. The free electrons' damping isn't calculated, but taken as 0.1 eV. The transitions between bands are smeared by 0.1 eV, and their lifetimes, which would smooth peaks and dips, are left out.", "A reflectance is a flat surface's at normal incidence, and the colour is that of its mirror reflection in daylight. They and ε are means over polarisations. The film is free-standing and has that mean ε, and the sunlight is AM1.5G. The sphere is far smaller than the wavelength, and a value for a range is a mean over photon energy.", "The lowest plasmon is taken as the first energy at which ε₁ rises through zero with an ε₂ under 2, or under 5 if that zero is sharp. The strongest peak of energy loss can lie far higher. Over 8 eV ε₁ often grazes zero, so the plasmon can be many eV wide, and another zero could have counted. Its energy hasn't been tested against measurement."], "structure": {"cell": {"a": 4.706, "c": 10.507}, "sites": [["Sr", "2g", 0, 0.5, 0.2632], ["Mg", "1a", 0, 0, 0], ["Pd", "1c", 0.5, 0.5, 0.5], ["Pd", "1d", 0, 0, 0.5], ["Pd", "2g", 0, 0.5, 0.8744], ["In", "1b", 0.5, 0.5, 0], ["In", "2g", 0, 0.5, 0.6219]], "relaxed_in": "r²SCAN", "starting_structure": "a calculated one from the Alexandria database"}, "values": {"unscreened_plasma_energy_of_free_electrons_eV": 4.8, "least_unscreened_plasma_energy_over_polarisations_eV": 3.97, "polarisation_of_plasmon_and_onset": "across c", "lowest_plasmon_eV": 10.31, "interband_onset_eV": null, "reflectance_percent": {"450 nm": 46, "550 nm": 71, "633 nm": 71, "650 nm": 71}, "permittivity_at_633_nm": {"ε1": -11, "ε2": 10}, "interband_ε2": {"0.5 eV": 64, "0.75 eV": 42, "1 eV": 37, "1.25 eV": 25, "1.5 eV": 15, "2 eV": 9.4, "3 eV": 5.9, "5 eV": 4.1}, "plasmonic_quality_−ε1/ε2_at_633_nm": 1.1, "colour_CIELAB": {"L*": 87, "a*": -6, "b*": 19, "C*": 20}, "sunlight_absorbed_by_an_opaque_piece_percent": 29, "daylight_through_a_10_nm_film_percent": 45, "width_of_hyperbolic_range_eV": 0.0, "absorption_of_a_small_sphere_in_water_um2_per_um3": {"400 to 700 nm": 36, "700 to 1350 nm": 4.2}, "mean_interband_ε2_from_800_to_2500_nm": 34}, "ground_state": {"method": "r²SCAN", "program": "dft", "energy_above_hull_meV_per_atom": 47, "magnetic_order": "none"}, "notes_on_the_results": {"notes": ["The free electrons' plasma energy is 4.80 eV (5.2 across c and 4.0 along c). The plasmon is given for light polarised across c, where the crystal conducts best. That polarisation's ε₁ first rises through zero at 5.95 eV, but with an ε₂ of 2.9 that is too damped to count as a plasmon. With such a loss a zero counts only if its width is under a fifth of its energy, and this one's width is 3.52 eV. The lowest zero that is sharp, or has little loss, is the plasmon at 10.31 eV.", "Up to 8 eV, the mean ε₂ of the transitions between bands has a local peak of 5.9 at 3.0 eV. For light polarised across c, the ε₂ of the transitions between bands is already over 1 at 0.3 eV, the lowest energy that is looked at, so no onset is given. A clear window, in which it stays under 1 just above the plasmon, is looked for only where the plasmon lies under 5 eV.", "At 633 nm, depending on the polarisation, it reflects 68% across c and 76% along c, a contrast of 8 points.", "Between 0.5 and 5 eV, a small sphere of it in water absorbs with its most prominent peak at 2.64 eV, where its cross-section for each volume is 62 μm² per μm³ and ε is −3.7 + 3.7i for the polarisation that absorbs most. By 5 eV that cross-section has risen further, to 91. The sphere's plasmon needs ε₁ near −3.5 and a small ε₂.", "From 5.96 eV to 6.43 eV, ε₁ is negative for one polarisation and positive for another, and that is the widest of several such stretches. But to count as hyperbolic it has to be larger in size than ε₂ in both, and no such range is 0.05 eV wide. Within that stretch it comes nearest at 6.16 eV, where ε is 0.25 + 3.1i across c and −0.37 + 2.4i along c."]}, "run_times": {"this_property": ["r²SCAN single point with independent-particle optics (10 atoms, 256 k-points, 128-point k-mesh for the optics, 171 bands, k·p interpolation between the k-points): 2.5 min on 4 vCPUs (AMD EPYC)."]}}